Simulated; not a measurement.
{"film": "RhSi", "face": "MnP-type RhSi(011)", "precursor": "[RhCl(PF3)2]2", "co_reactants": ["SiH3N(CH3)2"], "about": "A calculated cycle of thermal atomic layer deposition (ALD), in growth on one face of the film itself, so it says nothing of nucleation on another material. Its values are calculated, and use a measurement only where they say so. The precursor and the process may never have been tried, and volatility wasn't calculated. * marks an adsorbed species, (g) a gas and (s) a solid. Formulas show which atoms are joined, and no multiple bonds.", "caveat": "In rev-vdW-DF2's tests of this slab with Cl, CO and an adatom, a finer k-mesh than the energies' moved an energy of adsorption by up to 0.02 eV (1.2%), and more held layers by 0.05 eV (3.8%), where the percentages are of those energies' mean size. The film is taken to be this form of the crystal, though it may grow in another, or be amorphous.", "series": ["Thermal ALD on MnP-type RhSi(011) with SiH3N(CH3)2, in which the metal's precursor changes", "Thermal ALD on MnP-type RhSi(011) from [RhCl(PF3)2]2, in which the co-reactant changes", "Thermal ALD from [RhCl(PF3)2]2 and SiH3N(CH3)2, in which the film or its face changes"], "conditions": "[RhCl(PF3)2]2 at 10 Pa for 2 s, then SiH3N(CH3)2 at 100 Pa for 10 s, each followed by 5 s in vacuum. Single RhCl(PF3)2 units are in equilibrium with larger molecules, which are taken to land as such units with no barrier.", "method": {"slab": "The slab was cut from the crystal at rev-vdW-DF2's lattice (a = 5.570, b = 3.107, c = 6.393 Å), and is 7.0 Å thick, with its lowest 50% of atoms held and Si outermost. In rev-vdW-DF2 it had the lowest surface energy of 38 endings of 9 low-index faces that aren't polar, each in its smallest cell, at chemical potentials midway between those of the film's equilibria with its two neighbouring solids.", "dft": "Plane-wave PAW DFT in our DFT code. Each adsorbed fragment and each step was calculated alone on a slab about 11 to 14 Å wide. Learned potentials proposed poses and paths, and rev-vdW-DF2 gave the structures and the adsorbates' harmonic vibrations. r²SCAN+rVV10, optB88-vdW and RPBE are single points on those. optB88-vdW is close kin to rev-vdW-DF2, so their agreement shows little. RPBE has no dispersion, and can leave a molecule unbound on those structures, which acts as a false barrier to its landing, so its kinetics means little for bulky precursors.", "network": "The steps were listed by rule: the loss of each ligand, the scissions of small fragments, chosen transfers of H and of ligands, and the ways to volatile products. A step outside that list may be faster. A metal complex or silane that any of our cycles doses is taken only in the pose in which it lands, even where a step makes it on the face. Some have a form that is lower by 0.2 to about 2 eV, so such a step can be far too slow. A larger ligand breaks down only by the one or two routes that a rough search with the learned potential PET-MAD found easiest, and takes H in one order. That choice matters: for one Ru precursor, adding other cycles' carbon fragments cut the growth 7 to 600 times, and the precursor's own deposition thousands of times.", "rates": "Harmonic transition-state theory, on the adsorbates' own modes less a saddle's lowest, with those under 50 cm⁻¹ raised to that, and ideal gases with their full entropy. There's no tunnelling, and equivalent paths count once. Diffusion and a molecule's landing in its adsorbed state are assumed to have no barrier. An atom joins or leaves a solid, with no barrier, as a bare adatom. On a flat face a lone one usually lies well above the solid, so the last ligand may leave more easily at a real step or island. A metal atom can also do so with one of the face's O, as at a kink, and in a further run with one halogen. Either can give etching, which may or may not be real. Where DFT's layers of a compound film's own elements, or of Al or Zn, gather into islands, atoms also pass straight between those and the solids, which can speed etching as well as growth, though a step's values are a lone adatom's. Other atoms first have to leave theirs.", "simulation": "Our own mean-field rate equations, with 15 sites a nm² and nothing fitted to measurements, ran from the clean face for up to 100 cycles. Residues can go on building up for thousands, so even a growth that isn't marked as still changing may later fall, or stop. By-products never return, one with a metal, Si or B but no C or H leaves no faster than its vapour pressure in that functional allows (where it isn't also a reactant, and the calculated solids and 100 Pa of O2 can make it up; RPBE's is often many powers of ten above the others', and can give false etching), and the face keeps its structure. In a cycle, residues stay on top and block the face, and a solid that their chemical potentials favour is only noted. The precursor was also run by itself, on the steps that all its cycles on this face share, and once more with its metal's carbides, nitrides, oxides and phosphides free to grow and one atomic layer of the film within reach. Any carbon of its own can also become graphite, with no barrier, in a third such run, and in no other. In those three its own O, and its N except on a nitride, are crowded as its other fragments are. No other solid has a surface of its own, so the model can miss the growth of an oxide that ends a real window. The cycles ended sooner only where they repeated exactly, or were very slow to integrate. Any others are marked as still changing if their deposit varied by over 5% plus 0.005 atoms a nm² in the last 30, unless they swing. A swing's mean can depend on the time steps. The metal and each calculated compound of the film's two elements can grow, with no barrier to nucleation or to mixing, though a bare metal atom reaches a compound only through its pure solid, and one atomic layer of the earlier film can react in each cycle, or in the whole of a reactant's run by itself. Many windows rest on that depth. Si or B that nothing takes up stays adsorbed, so its dose limits itself by assumption. Bare foreign adatoms that are under 1e-20 a site name no solid, unless the face also holds islands of them, or bare carbon chains. A gas whose solids weren't calculated is assumed to have another halide's vapour pressure: RhCl3 takes RhI3's. In rev-vdW-DF2 at 300 °C, 37 pairs of one metal's like chlorides, bromides and iodides, of which at least one was under 100 Pa, differed by a mean 0.8 powers of ten (6% of the free energy of vaporisation), and Mo's and Rh's fluorides by up to 4.", "crowding": "A fragment's binding weakens as in DFT's layers of it, or of one with the same two or more atoms other than H, and steeply beyond the densest, which a small cell can make too sharp for a large ligand. Any other, and NH3, is raised by the layer's spreading pressure times its van der Waals footprint, and if it's volatile by at most its binding. Any attraction in DFT's layers is left out, unless single atoms gather into islands. A gas with a calculated vapour pressure counts as volatile above 1e-4 Pa, a sharp switch that can itself start or stop the growth. Only this cycle's own layers lend their curves, so another cycle on this face may crowd the same fragment differently. A molecule that may lie on top of the layer takes almost no room, so one that evaporates slowly can pile up past a layer. A metal complex's saddle is raised as its reactants are, and any other by the mean of its two sides. There are no hydrogen bonds between unlike species, so NH3 and H2O are hindered too much. In 5678 of our rev-vdW-DF2 calculations of a fragment or a saddle in a layer of another, made after this rule was chosen, the mean rise was 0.52 eV, and 0.80 eV by this rule, whose mean error was 0.50 eV (77% of the rises' mean size). 40% of those layers were of O, CO, Cl or F, and 75% on pure metals. A full layer can jam, since a step's products need their whole size in it, which can give a false lack of growth. Growth can be very sensitive to those sizes: making one residue 7% smaller cut one cycle's a hundredfold, and giving fragments that differ only in H their own sizes, in place of one, moved some onsets by over 200 K, in several functionals alike. The model also assumes that H crowds only H, that bare metal atoms crowd only each other, that a co-reactant's own O, N, halogen, Si, B, Al or Zn species crowd only each other (but for O beside a halide or oxide precursor), and that all the rest crowd each other. In DFT's layers those groups do crowd each other. The assumption stands in for a real layer's defects and for reactions on top of it, so the groups' amounts can add up to more than a real face holds. One further run has a single group. Where a layer was calculated in two cells, and its lone fragment binds more strongly in the wider one than in the narrower, that gain is left out, as is any smaller repulsion."}, "checks_against_measurements": ["This model missed our pass mark against published processes (70% of each outcome right, and temperatures within 50 K, better than guessing their median and 75% in order). So did an earlier version, whose cases guided its changes. It ran at its own doses, on flat faces, and is fitted to no case, but wasn't built blind to any. Growth counted, self-limited or not, at any temperature that the paper tried, unless one foreign solid stayed favoured. The figures are rev-vdW-DF2's. Its new cases are too few for a pass. Of 6 processes that grew the metal, it grew it in 3, but all of those are just old cases with one more dose. In 6 that grew an oxide or a nitride, it grew no metal, but nothing else either. For 7 precursors, its temperatures of decomposition were a mean 219 K from the published ones (42% of the absolute temperature; +162 K with its sign), or 120 K (23%; +40 K) if their carbon can become graphite, against 85 K for guessing their median. Many of the published ones are only upper bounds, and one is disputed. On the old cases, which are no test of the changes, it grew the metal in 19 of the 24 that did (RPBE in 4, and rev-vdW-DF2 in 2 if every adsorbate crowds every other), and wrongly in 3 of the 11 that didn't. It was off by 78 K (16%; +58 K) in 18 lowest reported temperatures of growth, against 47 K for guessing, and by 267 K (50%; +255 K) in 8 of decomposition, or 126 K (24%; +37 K) with graphite, against 86 K. Temperatures outside 50 to 650 °C count as those ends, and without graphite 9 of the 15 precursors didn't decompose below 650 °C. Most of the processes that grew the metal burn the ligands of Ru, Rh or Ir, and none confirms the model's growth from a chloride, or of a silicide or an aluminide.", "Against the tabulated enthalpies of 26 whole reactions of 12 precursors (halides, carbonyls and RuO₄), for each molecule of precursor, the mean absolute error was 1.57 eV (47% of the mean size) in rev-vdW-DF2, 1.59 (47%) in r²SCAN+rVV10, 1.94 (57%) in optB88-vdW and 1.76 (52%) in RPBE. Every one was too far uphill in every method, so the methods' spread doesn't show this error. VASP repeated three of them in all but RPBE, and was a further 0.05 to 0.36 eV uphill (2% to 13% of the error). In rev-vdW-DF2, 93 differences between them of over 0.3 eV (5.1 on average) were 15% off, and 95% had the right sign. So rev-vdW-DF2 missed our pass mark (0.5 eV and 15%). For 3 that burn two precursors' ligands, the mean absolute error was 5.53 eV (8.9% of the mean size) in rev-vdW-DF2, 4.46 (7.1%) in r²SCAN+rVV10, 5.67 (9.1%) in optB88-vdW and 4.88 (7.8%) in RPBE. So rev-vdW-DF2 missed our pass mark (the same).", "Against 15 barriers of small molecules on Ru, Rh, Ir and NiAl, derived from measurements (three are those of functionals that match molecular beams, one of them RPBE), the mean absolute error was 0.41 eV (46% of the mean size) in rev-vdW-DF2, 0.50 (55%) in r²SCAN+rVV10, 0.35 (39%) in optB88-vdW and 0.16 (18%) in RPBE. On average rev-vdW-DF2 put the 7 from the gas 0.56 eV (77%) too low, the 5 splittings on the surface 0.29 eV (31%) too low and the 3 recombinations 0.28 eV (22%) too high. In rev-vdW-DF2, 29 differences between them of over 0.2 eV (0.87 on average) were 58% off, and 86% had the right sign. So rev-vdW-DF2 missed our pass mark (0.2 eV and 25%, with differences under 50% off and 85% right in sign). RPBE met it. Trends between faces are barely tested. No measured case had a halogen, a precursor or a large ligand, or was on Mo or a silicide.", "Against 9 binding energies of H, O and small molecules on Ru, Rh and Ir, derived from measurements, the mean absolute error was 0.33 eV (29% of the mean size) in rev-vdW-DF2, 0.49 (43%) in r²SCAN+rVV10, 0.33 (29%) in optB88-vdW and 0.29 (25%) in RPBE. In rev-vdW-DF2, all of them were too strong. RPBE's error is mostly that of NH₃ and two alkanes, which it binds too weakly or not at all. In rev-vdW-DF2, 7 differences between them of over 0.2 eV (0.61 on average) were 25% off, and 100% had the right sign. So rev-vdW-DF2 missed our pass mark (0.2 eV and 25%, with differences under 50% off and 85% right in sign). Trends between faces are barely tested. No measured case had a halogen, a precursor or a large ligand, or was on Mo or a compound."], "this_network": {"fragments": 98, "steps": {"with a saddle": 141, "with no saddle on their lowest proposed path": 3, "with an estimated top": 5, "dropped, since a fragment of theirs falls apart by itself": 2}, "layers": 21}, "how_steps_are_given": "Each functional's list is the reaction energy and the barrier (electronic, in eV), and log10 of the rate constant per second at 200, 300 and 400 °C. All are for the bare face, and count from reactants that lie apart, so crowding changes them. A rate is the constant times each reactant's coverage, and a landing's is for one site at its dose's pressure. The bonds and the prefactor are rev-vdW-DF2's, and the prefactor goes with the electronic barrier at 300 °C. The lists of fastest steps rank only scissions, chosen transfers and desorption, and not additions or most other reverse steps, which may be faster.", "cycle": {"simulation": "rev-vdW-DF2's at 350 °C", "outcome": "self-limited growth; a dose converts or removes nearly all of the main solid within reach, so the amounts may depend on that assumed depth", "its last cycle's balance for each Rh atom, to two figures, without traces but with side reactions, which an endless supply of gas can make huge": "0.1 [RhCl(PF3)2]2(g) + 0.79 RhCl(PF3)2(g) + 1.8 SiH3N(CH3)2(g) → 0.33 Rh3Si4(s) + 0.12 HN(CH3)2(g) + 2 PF3(g) + 1.6 CH3NCH2(g) + 0.49 SiCl2(g) + 0.11 HCN(g) + 3.7 H2(g)", "route": "One closed route along that cycle's net flows, for one unit of Rh3Si4. Others run beside it, so its net reaction needn't be the balance.", "net": {"reaction": "3 RhCl(PF3)2(g) + 11/2 SiH3N(CH3)2(g) → Rh3Si4(s) + 6 PF3(g) + 11/2 CH3NCH2(g) + 3/2 SiCl2(g) + 11 H2(g)", "electronic energy, and free energy at 200, 300 and 400 °C with each gas at 1 bar, in eV": {"rev-vdW-DF2": [1.88, -9.28, -11.25, -13.22], "r²SCAN+rVV10": [4.31, -6.85, -8.81, -10.78], "optB88-vdW": [2.5, -8.66, -10.63, -12.6], "RPBE": [1.85, -9.31, -11.28, -13.25]}, "agreement": "The functionals agree on the sign at 300 °C, where they differ by up to 2.47 eV, or 24% of its mean size.", "by_other_methods": {"about": "Enthalpy at 298 K, partly from measurement. The gases and the solid's free atoms are in each method, in Gaussians, with rev-vdW-DF2's vibrations. The atoms condense by their elements' measured enthalpies of sublimation (CRC Handbook, 2000), and a compound forms from its elements in rev-vdW-DF2. It has no spin–orbit coupling, whose lowering of a heavy atom would put deposition further downhill. No rate or simulation uses it. Against the tabulated enthalpies of 12 reductions of gaseous halides and oxides by H₂, the mean absolute error was 0.46 eV (20% of the mean size) in ωB97M-V, 0.55 (23%) in ωB97M(2) and 0.35 (15%) in CCSD(T). So ωB97M-V missed our pass mark (0.5 eV and 15%). On the 26 reactions by which the slabs' methods were checked, the mean absolute error was 0.72 eV (21% of the mean size) in ωB97M-V, 0.85 (25%) in ωB97M(2) and 0.32 (9.4%) in CCSD(T). On the 3 that burn ligands, the mean absolute error was 1.68 eV (2.7% of the mean size) in ωB97M-V, 1.68 (2.7%) in ωB97M(2) and 0.32 (2.1%) in CCSD(T) (on the 1 that gave a value). No scored case had Rh or Ir.", "enthalpy_at_25_°C_eV": {"CCSD(T)": 0.55, "ωB97M-V": 0.21, "ωB97M(2)": 1.49}}}, "doses": [{"dose": "[RhCl(PF3)2]2", "sum": "3 RhCl(PF3)2(g) + 33/10 Si* → 3/5 Rh5Si3(s) + 6 PF3(g) + 3/2 SiCl2(g)", "steps": [{"step": "RhCl(PF3)2(g) → RhCl(PF3)2*", "times": "3", "rev-vdW-DF2": [-3.82, 0.0, -0.9, 1.1, 2.5], "r²SCAN+rVV10": [-4.12, 0.0, -2.0, 0.2, 1.8], "optB88-vdW": [-3.88, 0.0, -1.2, 0.9, 2.3], "RPBE": [-2.48, 0.0, 2.7, 3.6, 3.6]}, {"step": "RhCl(PF3)2* → RhCl(PF3)* + PF3*", "times": "3", "rev-vdW-DF2": [0.13, 0.8, 3.8, 5.3, 6.3], "r²SCAN+rVV10": [0.24, 0.85, 3.2, 4.8, 5.9], "optB88-vdW": [0.16, 0.77, 4.1, 5.5, 6.5], "RPBE": [0.45, 0.87, 3.0, 4.6, 5.7], "bonds_at_the_saddle": "Rh–P 2.94 Å", "log10_prefactor": 12.3}, {"step": "RhCl(PF3)* → Rh(PF3)* + Cl*", "times": "3", "rev-vdW-DF2": [-0.12, 0.34, 9.2, 9.8, 10.2], "r²SCAN+rVV10": [-0.12, 0.43, 8.2, 9.0, 9.6], "optB88-vdW": [-0.16, 0.3, 9.6, 10.2, 10.5], "RPBE": [-0.36, 0.25, 10.1, 10.6, 10.9], "bonds_at_the_saddle": "Rh–Cl 2.60 Å", "log10_prefactor": 12.8}, {"step": "Rh(PF3)* → Rh* + PF3*", "times": "3", "rev-vdW-DF2": [0.69, 1.48, -3.2, -0.5, 1.4], "r²SCAN+rVV10": [0.76, 1.59, -4.4, -1.4, 0.6], "optB88-vdW": [0.68, 1.47, -3.1, -0.4, 1.5], "RPBE": [0.75, 1.65, -5.0, -2.0, 0.2], "bonds_at_the_saddle": "Rh–P 3.70 Å", "log10_prefactor": 12.5}, {"step": "PF3* → PF3(g)", "times": "6", "rev-vdW-DF2": [1.17, 1.17, 4.9, 6.8, 8.2], "r²SCAN+rVV10": [1.45, 1.45, 1.9, 4.4, 6.1], "optB88-vdW": [1.17, 1.17, 4.9, 6.8, 8.2], "RPBE": [0.59, 0.59, 11.2, 12.0, 12.6], "log10_prefactor": 17.2}, {"step": "Rh* → Rh(s)", "times": "3", "reaction_energy_eV": {"rev-vdW-DF2": -0.7, "r²SCAN+rVV10": -0.77, "optB88-vdW": -0.65, "RPBE": -0.54}}, {"step": "3/4 Rh(s) + Si* → 1/4 Rh3Si4(s)", "times": "4", "reaction_energy_eV": {"rev-vdW-DF2": -0.84, "r²SCAN+rVV10": -1.01, "optB88-vdW": -0.78, "RPBE": -0.84}}, {"step": "5/11 Rh3Si4(s) → 3/11 Rh5Si3(s) + Si*", "times": "11/5", "reaction_energy_eV": {"rev-vdW-DF2": 0.23, "r²SCAN+rVV10": 0.37, "optB88-vdW": 0.22, "RPBE": 0.23}}, {"step": "Cl* + Si* → SiCl*", "times": "3/2", "rev-vdW-DF2": [0.34, 0.72, 4.7, 6.1, 7.0], "r²SCAN+rVV10": [0.35, 0.8, 3.8, 5.3, 6.4], "optB88-vdW": [0.38, 0.78, 4.1, 5.5, 6.6], "RPBE": [0.28, 0.77, 4.2, 5.7, 6.7], "bonds_at_the_saddle": "Si–Cl 2.31 Å", "log10_prefactor": 12.4}, {"step": "SiCl* + Cl* → SiCl2*", "times": "3/2", "rev-vdW-DF2": [0.04, 0.33, 9.0, 9.6, 10.0], "r²SCAN+rVV10": [0.01, 0.33, 9.0, 9.6, 10.0], "optB88-vdW": [0.05, 0.35, 8.8, 9.4, 9.9], "RPBE": [0.3, 0.52, 6.9, 7.9, 8.6], "bonds_at_the_saddle": "Si–Cl 3.46 Å", "log10_prefactor": 12.5}, {"step": "SiCl2* → SiCl2(g)", "times": "3/2", "rev-vdW-DF2": [2.71, 2.71, -10.9, -6.1, -2.8], "r²SCAN+rVV10": [3.11, 3.11, -15.2, -9.6, -5.7], "optB88-vdW": [2.66, 2.66, -10.4, -5.7, -2.4], "RPBE": [1.89, 1.89, -2.3, 1.0, 3.3], "log10_prefactor": 17.7}]}, {"dose": "SiH3N(CH3)2", "sum": "3/5 Rh5Si3(s) + 11/2 SiH3N(CH3)2(g) → Rh3Si4(s) + 11/2 CH3NCH2(g) + 11 H2(g) + 33/10 Si*", "steps": [{"step": "SiH3N(CH3)2(g) → SiH3N(CH3)2*", "times": "11/2", "rev-vdW-DF2": [-1.76, 0.0, 5.0, 4.9, 4.9], "r²SCAN+rVV10": [-1.98, 0.0, 5.0, 4.9, 4.9], "optB88-vdW": [-1.7, 0.0, 5.0, 4.9, 4.9], "RPBE": [-0.62, 0.0, 5.0, 4.3, 3.7]}, {"step": "SiH3N(CH3)2* → SiH2N(CH3)2* + H*", "times": "11/2", "rev-vdW-DF2": [-0.9, 0.05, 12.8, 12.9, 12.9], "r²SCAN+rVV10": [-0.98, 0.07, 12.6, 12.7, 12.8], "optB88-vdW": [-0.88, 0.07, 12.7, 12.8, 12.8], "RPBE": [-0.83, 0.07, 12.6, 12.7, 12.8], "bonds_at_the_saddle": "Si–H 2.11 Å", "log10_prefactor": 13.3}, {"step": "SiH2N(CH3)2* → SiHN(CH3)2* + H*", "times": "11/2", "rev-vdW-DF2": [0.06, 0.48, 8.6, 9.5, 10.0], "r²SCAN+rVV10": [0.06, 0.52, 8.1, 9.1, 9.7], "optB88-vdW": [0.02, 0.55, 7.8, 8.8, 9.5], "RPBE": [0.02, 0.46, 8.8, 9.6, 10.2], "bonds_at_the_saddle": "Si–H 2.78 Å", "log10_prefactor": 13.6}, {"step": "SiHN(CH3)2* → N(CH3)2* + SiH*", "times": "11/2", "rev-vdW-DF2": [0.56, 0.56, 8.1, 9.1, 9.8], "r²SCAN+rVV10": [0.6, 0.6, 7.8, 8.8, 9.6], "optB88-vdW": [0.54, 0.57, 7.8, 8.8, 9.6], "RPBE": [0.22, 0.36, 10.1, 10.7, 11.2], "bonds_at_the_saddle": "N–Si 2.65 Å", "log10_prefactor": 14.1}, {"step": "N(CH3)2* → CH3NCH2* + H*", "times": "11/2", "rev-vdW-DF2": [0.55, 0.82, 4.8, 6.1, 7.0], "r²SCAN+rVV10": [0.54, 0.86, 4.3, 5.7, 6.7], "optB88-vdW": [0.55, 0.84, 4.6, 5.9, 6.9], "RPBE": [0.61, 0.95, 3.4, 4.9, 6.0], "bonds_at_the_saddle": "C–H 1.67 Å", "log10_prefactor": 13.3}, {"step": "CH3NCH2* → CH3NCH2(g)", "times": "11/2", "rev-vdW-DF2": [1.48, 1.48, 1.9, 4.4, 6.2], "r²SCAN+rVV10": [1.65, 1.65, 0.1, 2.9, 4.9], "optB88-vdW": [1.5, 1.5, 1.7, 4.2, 6.0], "RPBE": [0.75, 0.75, 9.7, 10.8, 11.6], "log10_prefactor": 17.4}, {"step": "SiH* → Si* + H*", "times": "11/2", "rev-vdW-DF2": [-0.23, 0.35, 9.7, 10.3, 10.7], "r²SCAN+rVV10": [-0.21, 0.38, 9.4, 10.1, 10.5], "optB88-vdW": [-0.28, 0.38, 9.4, 10.1, 10.5], "RPBE": [-0.21, 0.4, 9.1, 9.8, 10.3], "bonds_at_the_saddle": "Si–H 1.58 Å", "log10_prefactor": 13.4}, {"step": "1/2 Rh5Si3(s) + Si* → 5/2 RhSi(s)", "times": "6/5", "reaction_energy_eV": {"rev-vdW-DF2": -0.69, "r²SCAN+rVV10": -0.85, "optB88-vdW": -0.67, "RPBE": -0.67}}, {"step": "3 RhSi(s) + Si* → Rh3Si4(s)", "reaction_energy_eV": {"rev-vdW-DF2": 0.31, "r²SCAN+rVV10": 0.2, "optB88-vdW": 0.33, "RPBE": 0.3}}, {"step": "2 H* → H2*", "times": "11", "note": "Its top is the highest of several saddles.", "rev-vdW-DF2": [0.52, 0.73, 6.4, 7.7, 8.5], "r²SCAN+rVV10": [0.69, 0.84, 5.3, 6.7, 7.7], "optB88-vdW": [0.55, 0.88, 4.9, 6.4, 7.5], "RPBE": [0.46, 0.84, 5.3, 6.7, 7.7], "bonds_at_the_saddle": "H–H 1.30 Å", "log10_prefactor": 14.1}, {"step": "H2* → H2(g)", "times": "11", "rev-vdW-DF2": [0.05, 0.05, 11.7, 11.7, 11.6], "r²SCAN+rVV10": [0.05, 0.05, 11.7, 11.7, 11.6], "optB88-vdW": [0.07, 0.07, 11.6, 11.5, 11.5], "RPBE": [-0.01, 0.0, 12.4, 12.3, 12.1], "log10_prefactor": 12.2}]}]}, "competing_reactions": {"fastest_steps_of_each_reactant_and_ligand": {"RhCl(PF3)2*": [{"step": "RhCl(PF3)2* → Rh(PF3)2* + Cl*, with no saddle by assumption", "note": "Many starts of RhCl(PF3)2* fell apart as they relaxed on the learned potential PET-MAD, so the simulation lets it split and rejoin with no saddle, beside any path that has one. DFT didn't test that.", "reaction_energy_eV": {"rev-vdW-DF2": -0.58, "r²SCAN+rVV10": -0.59, "optB88-vdW": -0.57, "RPBE": -0.41}}, {"step": "RhCl(PF3)2* + Si* → Rh(PF3)2* + SiCl*", "rev-vdW-DF2": [-0.24, 0.36, 9.0, 9.6, 10.1], "r²SCAN+rVV10": [-0.24, 0.47, 7.8, 8.7, 9.3], "optB88-vdW": [-0.19, 0.4, 8.5, 9.3, 9.8], "RPBE": [-0.13, 0.47, 7.7, 8.6, 9.2], "bonds_at_the_saddle": "Rh–Cl 2.55 Å, Cl–Si 2.71 Å", "log10_prefactor": 12.8}, {"step": "RhCl(PF3)2* → Rh(PF3)2* + Cl*", "rev-vdW-DF2": [-0.58, 0.53, 7.0, 8.0, 8.7], "r²SCAN+rVV10": [-0.59, 0.68, 5.5, 6.7, 7.6], "optB88-vdW": [-0.57, 0.52, 7.2, 8.1, 8.8], "RPBE": [-0.41, 0.62, 6.1, 7.2, 8.1], "bonds_at_the_saddle": "Rh–Cl 3.89 Å", "log10_prefactor": 12.7}, {"step": "RhCl(PF3)2* → RhCl(PF3)2(g)", "rev-vdW-DF2": [3.82, 3.82, -22.0, -15.1, -10.3], "r²SCAN+rVV10": [4.12, 4.12, -25.3, -17.8, -12.6], "optB88-vdW": [3.88, 3.88, -22.7, -15.7, -10.7], "RPBE": [2.48, 2.48, -7.8, -3.4, -0.3], "log10_prefactor": 18.5}], "SiH3N(CH3)2*": [{"step": "SiH3N(CH3)2* → SiH2N(CH3)2* + H*", "values": "as above"}, {"step": "SiH3N(CH3)2* → N(CH3)2* + SiH3*", "rev-vdW-DF2": [-0.21, 0.69, 5.8, 7.1, 8.0], "r²SCAN+rVV10": [-0.21, 0.78, 4.9, 6.3, 7.3], "optB88-vdW": [-0.22, 0.63, 6.4, 7.6, 8.4], "RPBE": [-0.37, 0.73, 5.4, 6.8, 7.7], "bonds_at_the_saddle": "N–Si 2.23 Å", "log10_prefactor": 13.2}, {"step": "SiH3N(CH3)2* → SiH3N(CH3)2(g)", "rev-vdW-DF2": [1.76, 1.76, 0.5, 3.6, 5.8], "r²SCAN+rVV10": [1.98, 1.98, -1.9, 1.6, 4.1], "optB88-vdW": [1.7, 1.7, 1.1, 4.1, 6.2], "RPBE": [0.62, 0.62, 12.7, 13.1, 13.1], "log10_prefactor": 19.1}], "PF3*": [{"step": "PF3* → PF2* + F*", "rev-vdW-DF2": [-0.85, 0.46, 7.5, 8.4, 8.9], "r²SCAN+rVV10": [-0.85, 0.55, 6.6, 7.6, 8.3], "optB88-vdW": [-0.88, 0.49, 7.3, 8.1, 8.8], "RPBE": [-0.83, 0.61, 5.9, 7.0, 7.8], "bonds_at_the_saddle": "P–F 1.81 Å", "log10_prefactor": 12.4}, {"step": "PF3* → PF3(g)", "values": "as above"}]}, "the_precursor_alone": {"about": "One dose and purge of the precursor on the clean face at 400 °C, in rev-vdW-DF2's simulation.", "gases_given_off_less_taken_up_per_nm2": {"PF3(g)": 32, "RhCl(PF3)2(g)": -11, "[RhCl(PF3)2]2(g)": -2.5, "SiCl4(g)": 1.3, "Cl2(g)": 0.12}, "left_on_each_nm2": {"Cl*": 9.0, "SiCl3*": 0.5, "Rh*": 0.093}, "one_of_its_routes": "RhCl(PF3)2(g) → Rh(s) + 2 PF3(g) + Cl*", "steps": [{"step": "RhCl(PF3)2(g) → RhCl(PF3)2*", "values": "as above"}, {"step": "RhCl(PF3)2* → RhCl(PF3)* + PF3*", "values": "as above"}, {"step": "RhCl(PF3)* → RhCl* + PF3*", "rev-vdW-DF2": [0.52, 1.49, -3.5, -0.7, 1.2], "r²SCAN+rVV10": [0.57, 1.54, -4.0, -1.2, 0.8], "optB88-vdW": [0.5, 1.41, -2.7, -0.1, 1.8], "RPBE": [0.51, 1.4, -2.5, 0.0, 1.9], "bonds_at_the_saddle": "Rh–P 3.75 Å", "log10_prefactor": 12.4}, {"step": "PF3* → PF3(g)", "times": "2", "values": "as above"}, {"step": "RhCl* → Rh* + Cl*", "rev-vdW-DF2": [0.05, 0.26, 9.7, 10.2, 10.5], "r²SCAN+rVV10": [0.08, 0.34, 8.9, 9.5, 10.0], "optB88-vdW": [0.02, 0.26, 9.7, 10.2, 10.5], "RPBE": [-0.12, 0.24, 10.0, 10.4, 10.7], "bonds_at_the_saddle": "Rh–Cl 2.38 Å", "log10_prefactor": 12.5}, {"step": "Rh* → Rh(s)", "values": "as above"}]}, "by_thermodynamics": {"about": "Each reactant's most favourable overall reaction by itself or with the film, whatever its rate, among the calculated solids and this network's gases, by rev-vdW-DF2's free energy at 300 °C.", "[RhCl(PF3)2]2": {"reaction": "7/2 RhSi(s) + [RhCl(PF3)2]2(g) → 7/3 Rh2P(s) + 5/6 RhP2(s) + 1/2 SiCl4(g) + 3 SiF4(g)", "electronic energy, and free energy at 200, 300 and 400 °C with each gas at 1 bar, in eV": {"rev-vdW-DF2": [-10.63, -12.31, -12.62, -12.92], "r²SCAN+rVV10": [-11.08, -12.76, -13.07, -13.37], "optB88-vdW": [-10.87, -12.54, -12.85, -13.16], "RPBE": [-10.0, -11.67, -11.99, -12.29]}, "agreement": "The functionals agree on the sign at 300 °C, where they differ by up to 1.08 eV, or 9% of its mean size."}, "SiH3N(CH3)2": {"reaction": "SiH3N(CH3)2(g) → 1/4 Si3N4(s) + 1/4 SiC(s) + H2(g) + 7/4 CH4(g)", "electronic energy, and free energy at 200, 300 and 400 °C with each gas at 1 bar, in eV": {"rev-vdW-DF2": [-2.97, -3.84, -4.0, -4.16], "r²SCAN+rVV10": [-3.24, -4.11, -4.27, -4.43], "optB88-vdW": [-3.0, -3.87, -4.04, -4.19], "RPBE": [-2.63, -3.5, -3.66, -3.82]}, "agreement": "The functionals agree on the sign at 300 °C, where they differ by up to 0.61 eV, or 15% of its mean size."}}, "decomposition_in_the_gas": {"method": "Single points in Gaussian bases in our DFT code, on PBE0-D3(BJ) structures, for the single steps that a search with the learned potential OrbMol-v2 found likeliest. Saddles have transition-state theory's rates, and bonds that break without one a ceiling, from rejoining at every collision. The rates are for 10 Pa of the vapour in 100 Pa of N2, and are forward ones alone, so less is lost where the products rejoin. Surfaces, chains and routes of several steps aren't counted, and can be far faster. Against 5 measured rates of silanes' and aluminium alkyls' eliminations at high pressure, the rates were off by a mean factor of 18.1 in ωB97M-V, 19.8 in PBE0-D3(BJ) and 86.0 in r²SCAN-D4. As free-energy barriers, in ωB97M-V, 8 differences between them of over 0.2 eV (0.68 on average) were 29% off, and 100% had the right sign. So ωB97M-V missed our pass mark (tenfold, with differences under 50% off and 85% right in sign). No transition metal's rate was checked, nor the slowing at low pressure. These rates aren't in the simulation.", "[RhCl(PF3)2]2": {"fastest_at_400_°C": "Rh2Cl2(PF3)4 → Rh2Cl2(PF3)3 + PF3", "log10 of a ceiling on the calculated channels' forward rate per second at 200, 300 and 400 °C": {"ωB97M-V": [-3.0, 1.0, 3.8], "PBE0-D3(BJ)": [-5.1, -0.7, 2.4], "r²SCAN-D4": [-7.0, -2.3, 1.1], "ωB97M(2)": [-5.8, -1.3, 1.9]}, "notes_on_the_results": {"doubts": ["The splitting of Rh2Cl2(PF3)4 isn't counted as decomposition. In ωB97M-V, under 0.1% of the formula units in 10 Pa are single RhCl(PF3)2 at 100 °C, and 0.626% at 400 °C. The total lacks their reactions with each other, and the oligomers' own channels, but for a neutral ligand's loss."]}}, "SiH3N(CH3)2": {"fastest_at_400_°C": "SiH3N(CH3)2 → SiHN(CH3)2 + H2", "log10 of the calculated channels' forward rate per second at 200, 300 and 400 °C": {"ωB97M-V": [-14.8, -9.8, -6.3], "PBE0-D3(BJ)": [-13.4, -8.7, -5.3], "r²SCAN-D4": [-12.9, -8.3, -4.9], "ωB97M(2)": [-15.8, -10.6, -7.0], "CCSD(T)": [-15.0, -10.0, -6.5]}}}}, "simulated_growth": {"about": "Simulated every 25 °C. Growth is the metal's atoms a nm² in the last cycle, and counts from 0.15. It's unlimited, as in chemical vapour deposition, if it's over 30 or if a dose of the precursor by itself still deposits over a quarter as much after 200 to 1,900 s of it, on the shared steps, which lack any traps or routes that this cycle's add. That deposit may then still be changing, by tenfold or more. What one reactant deposits otherwise is named at about that share, and etching is a net loss of the metal. Such rates assume an endless supply of gas. Self-limited growth needn't be saturated, since the cycle may clear the residues that stop a reactant by itself. A window is where growth is self-limited, the metal's share of the deposit is within 9 at.% of the film's, the precursor doesn't go on depositing with its residues, and no foreign solid is named. One is named only if it's favoured at the end of every dose (in unlimited growth, of the precursor's), among the elements and the incomplete set of compounds, nearly all binary, that were calculated. The face also has to hold over one atom a nm² of each of its foreign elements, even if only in whole ligands, so a solid may be favoured within a window too. Of several, the one that gains most for each of its atoms is named, though another may be more stable. All four functionals put every checked deposition from a halide, a carbonyl or RuO4 too far uphill, by about half of its enthalpy's mean size, so a lack of growth, or etching, may be false even where they agree.", "doubt": "At 350 to 475 °C in rev-vdW-DF2; 400 to 500 °C in r²SCAN+rVV10; 350 to 450 °C in optB88-vdW; 275 to 650 °C in RPBE the deposit's ratio of Si to Rh is over an eighth off 1, so some or all of it is another silicide or the metal, though it counts as RhSi. Any metal from the precursor by itself grows at this compound face's rates, though it would soon cover the face, so such growth may be false. In rev-vdW-DF2 at 350 °C more of the metal goes into Rh3Si4 than into RhSi. It counts as the film because the whole deposit is within 9 at.% of its composition. In rev-vdW-DF2 at 350 to 400 °C a dose converts or removes nearly all of the main solid in the one layer within reach, so with a deeper reach it might go on. Near or below the simulated amounts of Cl*, DFT's layers rebuild the face or react, so their saturation is unsure, and a real face may go on reacting.", "rev-vdW-DF2": {"outcomes": {"50 to 125 °C": "no growth of RhSi", "150 to 175 °C": "no growth of RhSi, with solid SiP favoured", "200 °C": "no growth of RhSi", "225 to 325 °C": "self-limited growth, with solid SiP favoured", "350 °C": "self-limited growth; a dose converts or removes nearly all of the main solid within reach, so the amounts may depend on that assumed depth", "375 to 475 °C": "unlimited growth; a dose converts or removes nearly all of the main solid within reach, so the amounts may depend on that assumed depth", "500 to 575 °C": "unlimited growth, with solid Rh2P favoured; a dose converts or removes nearly all of the main solid within reach, so the amounts may depend on that assumed depth", "600 to 650 °C": "unlimited growth, with solid Rh2P favoured"}, "°C": [100, 150, 200, 250, 300, 350, 400], "Rh in a cycle": [0, 0, 0.044, 0.83, 2.1, 21, 33], "Si in a cycle": [0, 0, 0.058, 1.1, 2.8, 28, 43], "Rh from the precursor alone": [0, 0, 0.011, 0.018, 0.02, 0.06, 0.66], "still_changing_in_the_last_cycle": "275 to 325 and 650 °C", "at_200_°C_where_the_cycles_give_no_growth": {"left_on_each_nm2": {"Si*": 15, "Rh(PF3)*": 3.4, "Rh(PF3)2*": 0.13, "CN*": 0.11}, "most_limiting_step": "Rh(PF3)* → Rh* + PF3*, in the dose and purge of SiH3N(CH3)2. Its barrier on the bare face is 1.48 eV. Made ten times faster both ways, it raises the growth a few cycles later from 0.044 to 0.27, the most of 25 tried that pile up no residue. Over the last 20 of 200 more cycles the mean growth is 0.25 with that haste, and 0.044 without. It makes a bare adatom, which real growth may not need."}}, "r²SCAN+rVV10": {"outcomes": {"50 °C": "no growth of RhSi", "75 °C": "no growth of RhSi, with solid SiP favoured", "100 °C": "no growth of RhSi", "125 to 250 °C": "no growth of RhSi, with solid SiP favoured", "275 to 375 °C": "self-limited growth, with solid SiP favoured", "400 to 425 °C": "self-limited growth; a dose converts or removes nearly all of the main solid within reach, so the amounts may depend on that assumed depth", "450 to 500 °C": "unlimited growth; a dose converts or removes nearly all of the main solid within reach, so the amounts may depend on that assumed depth", "525 to 650 °C": "unlimited growth, with solid Rh2P favoured; a dose converts or removes nearly all of the main solid within reach, so the amounts may depend on that assumed depth"}, "°C": [100, 150, 200, 250, 300, 350, 400], "Rh in a cycle": [0, 0, 0, 0.12, 0.97, 2.2, 27], "Si in a cycle": [0, 0, 0, 0.16, 1.3, 2.9, 36], "Rh from the precursor alone": [0, 0, 0, 0.029, 0.028, 0.013, 0.033], "still_changing_in_the_last_cycle": "300 to 375 °C", "at_250_°C_where_the_cycles_give_no_growth": {"left_on_each_nm2": {"Si*": 15, "Rh(PF3)*": 2.8, "CN*": 0.47, "Rh(PF3)2*": 0.22}, "most_limiting_step": "Rh(PF3)* → Rh* + PF3*, in the dose and purge of SiH3N(CH3)2. Its barrier on the bare face is 1.59 eV. Made ten times faster both ways, it raises the growth a few cycles later from 0.12 to 0.57, the most of 26 tried that pile up no residue. Over the last 20 of 200 more cycles the mean growth is 0.46 with that haste, and 0.12 without. It makes a bare adatom, which real growth may not need."}}, "optB88-vdW": {"outcomes": {"50 to 75 °C": "no growth of RhSi", "100 to 200 °C": "no growth of RhSi, with solid SiP favoured", "225 to 300 °C": "self-limited growth, with solid C favoured", "325 °C": "self-limited growth, with solid SiP favoured", "350 °C": "self-limited growth; a dose converts or removes nearly all of the main solid within reach, so the amounts may depend on that assumed depth", "375 to 450 °C": "unlimited growth; a dose converts or removes nearly all of the main solid within reach, so the amounts may depend on that assumed depth", "475 to 600 °C": "unlimited growth, with solid Rh2P favoured; a dose converts or removes nearly all of the main solid within reach, so the amounts may depend on that assumed depth", "625 to 650 °C": "unlimited growth, with solid Rh2P favoured"}, "°C": [100, 150, 200, 250, 300, 350, 400], "Rh in a cycle": [0, 0, 0.056, 0.92, 3.2, 29, 34], "Si in a cycle": [0, 0, 0.074, 1.2, 4.2, 39, 46], "Rh from the precursor alone": [0, 0, 0.029, 0, 0.029, 0.028, 0.41], "still_changing_in_the_last_cycle": "275 to 300 °C", "at_200_°C_where_the_cycles_give_no_growth": {"left_on_each_nm2": {"Si*": 15, "Rh(PF3)*": 3.4, "CN*": 0.18, "P*": 0.15}, "most_limiting_step": "Rh(PF3)* → Rh* + PF3*, in the dose and purge of SiH3N(CH3)2. Its barrier on the bare face is 1.47 eV. Made ten times faster both ways, it raises the growth a few cycles later from 0.056 to 0.35, the most of 18 tried that pile up no residue. Over the last 20 of 200 more cycles the mean growth is 0.31 with that haste, and 0.055 without. It makes a bare adatom, which real growth may not need."}}, "RPBE": {"outcomes": {"50 to 250 °C": "no growth of RhSi", "400 to 625 °C": "self-limited growth; a dose converts or removes nearly all of the main solid within reach, so the amounts may depend on that assumed depth", "650 °C": "unlimited growth; a dose converts or removes nearly all of the main solid within reach, so the amounts may depend on that assumed depth"}, "°C": [100, 150, 200, 250, 300, 350, 400], "Rh in a cycle": [0, 0, 0, 0.035, 0.76, 4.5, 16], "Si in a cycle": [0, 0, 0, 0.047, 0.99, 5.9, 21], "Rh from the precursor alone": [0, 0, 0.021, 0, 0, 0, 0.025], "at_250_°C_where_the_cycles_give_no_growth": {"left_on_each_nm2": {"Si*": 13, "Rh(PF3)*": 3.6}, "most_limiting_step": "Rh(PF3)* → Rh* + PF3*, in the dose and purge of SiH3N(CH3)2. Its barrier on the bare face is 1.65 eV. Made ten times faster both ways, it raises the growth a few cycles later from 0.035 to 0.32, the most of 18 tried that pile up no residue. Over the last 20 of 200 more cycles the mean growth is 0.32 with that haste, and 0.035 without. It makes a bare adatom, which real growth may not need."}}, "rev-vdW-DF2, if every adsorbate crowds every other": {"50 to 300 °C": "no growth of RhSi", "375 to 425 °C": "self-limited growth; a dose converts or removes nearly all of the main solid within reach, so the amounts may depend on that assumed depth", "450 to 575 °C": "unlimited growth; a dose converts or removes nearly all of the main solid within reach, so the amounts may depend on that assumed depth", "600 to 650 °C": "unlimited growth"}, "rev-vdW-DF2, if a metal atom can join or leave the film with one halogen, as at a kink": {"50 to 125 °C": "no growth of RhSi", "150 to 175 °C": "no growth of RhSi, with solid SiP favoured", "200 °C": "no growth of RhSi", "225 to 325 °C": "self-limited growth, with solid SiP favoured", "350 °C": "self-limited growth; a dose converts or removes nearly all of the main solid within reach, so the amounts may depend on that assumed depth", "375 to 475 °C": "unlimited growth; a dose converts or removes nearly all of the main solid within reach, so the amounts may depend on that assumed depth", "500 to 575 °C": "unlimited growth, with solid Rh2P favoured; a dose converts or removes nearly all of the main solid within reach, so the amounts may depend on that assumed depth", "600 to 650 °C": "unlimited growth, with solid Rh2P favoured"}}, "one_simulated_cycle": {"about": "Cycle 100 of rev-vdW-DF2's simulation at 350 °C, on each nm². Only the largest amounts are given.", "doses": [{"dose": "[RhCl(PF3)2]2", "gases_given_off_less_taken_up": {"PF3(g)": 42, "RhCl(PF3)2(g)": -16, "SiCl2(g)": 5.2, "[RhCl(PF3)2]2(g)": -2.1}, "left_after_its_purge": {"Cl*": 5.1, "SiCl2*": 2.5, "SiCl3*": 0.62}, "change_in_solids": {"Rh2Si(s)": 4.6, "Rh5Si3(s)": 3.6, "Rh3Si4(s)": -2.1}}, {"dose": "SiH3N(CH3)2", "gases_given_off_less_taken_up": {"H2(g)": 76, "SiH3N(CH3)2(g)": -38, "CH3NCH2(g)": 33, "SiCl2(g)": 5.1, "HN(CH3)2(g)": 2.5, "HCN(g)": 2.3, "C2H2(g)": 0.82}, "left_after_its_purge": {"Si*": 15, "Cl*": 1.5}, "change_in_solids": {"Rh3Si4(s)": 9.1, "Rh2Si(s)": -4.6, "Rh5Si3(s)": -3.6}}]}, "simulated_window_up_to_400_°C": {"rev-vdW-DF2": "350 °C", "r²SCAN+rVV10": "400 °C", "optB88-vdW": "350 °C", "RPBE": "275 to 400 °C", "agreement": "All have one, but no temperature is in all of them.", "rev-vdW-DF2, if every adsorbate crowds every other": "325 to 400 °C", "rev-vdW-DF2, if a metal atom can join or leave the film with one halogen, as at a kink": "350 °C", "solids_within_a_cycle": "At 350 °C rev-vdW-DF2 favours solid Rh2P after [RhCl(PF3)2]2, by 0.23 eV an atom. The model keeps such atoms on top, for another dose to remove, so a real film may be less pure, or that solid.", "self-limited growth, without the window's other conditions": {"rev-vdW-DF2": "225 to 350 °C", "r²SCAN+rVV10": "275 to 400 °C", "optB88-vdW": "225 to 350 °C", "RPBE": "275 to 400 °C"}}}